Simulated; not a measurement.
{"material": "A free film of non-polar orthorhombic (Pbcn) Hf0.5Zr0.5O2 with (111) faces, 3 layers of cations thick, at its crystal's own lattice, bare", "series": ["A free film of Hf0.5Zr0.5O2 with faces that come from the fluorite cube's {111}, 3 layers of cations thick, at its crystal's own lattice, bare. What changes is the phase and its face.", "A free film of non-polar orthorhombic (Pbcn) Hf0.5Zr0.5O2 with (111) faces, at its crystal's own lattice, bare. What changes is the thickness.", "A free film of a compound in the phase non-polar orthorhombic (Pbcn) with (111) faces, 3 layers of cations thick, at its crystal's own lattice, bare. What changes is the compound."], "method": "Plane-wave PAW DFT in VASP 6.6.1, with static nuclei and a 600 eV cutoff, on a neutral periodic film of Hf6Zr6O24 with 14 Å of vacuum and a dipole correction. It was cut from the crystal's r²SCAN+rVV10 structure (indexed on a cell of 4.949, 5.694 and 5.209 Å at 90.0°, 90.0° and 90.0°), with a face of 7.185 × 7.545 Å at 116.9°. Hf and Zr fill alternate planes, which cross the film. Energies are on a 1×2 k-mesh that is shifted off Γ. Levels are on a 2×2 one with Γ, which can miss a band's edge, and so are HSE06's energies, as differences from r²SCAN+rVV10's. One-shot HSE06 is HSE06's energy and levels on r²SCAN+rVV10's orbitals, without self-consistency. There is no vibrational energy, substrate or electrode. The learned potential PET-MAD, with an electrostatic term of ours, relaxed 544 arrangements of a face on 1 cut between the layers of cations, with the inside held, and then 25 whole films. It also relaxed 16 starts made from the forms that like films take at another thickness or strain, in a smaller cell or in a like compound, or from its own with Hf and Zr exchanged. With steps from PET-MAD, r²SCAN+rVV10 relaxed 4 structures, and this is the lowest that keeps the phase. The others ended -0.99, -1.00 and -1.00 eV from it. No larger cell was searched, and no other phase unless this film or a like one fell into it. Every atom was free, with no symmetry. The other functionals' values are single points on that structure and on its crystal's. By our own marks, a film keeps its phase if at most a twentieth of its middle layers' bonds break, as few are new, and as vectors they lie within 0.35 Å of the crystal's on average. A bond that moves by over 1.2 Å counts as broken.", "known_errors": ["r²SCAN+rVV10's bare surface energies, as means over Wulff shapes, against 17 measured on oxides, nearly all by calorimetry on powders: 28% off on average (our mark is 25%), and 7 are too large in size; the changes between them are 79% off (mark 50%), and 37 of 49 go the right way. This missed our marks. The measurements disagree too: monoclinic ZrO2 has 3.45 J/m² by its heat of solution (Radha et al., 2009), and 1.93 by that of adsorbing water (Drazin and Castro, 2015).", "r²SCAN+rVV10's shifts of the outer atoms, against 18 from diffraction on TiO2, Al2O3, MgO and ZnO: 64% off on average (our mark is 40%), and 12 are too large in size; 16 of 18 have the right sign. This missed our marks.", "The crystals' ionisation energies in HSE06, one-shot or self-consistent, against 9 from photoemission on oxides and GaN: 7% off on average (our mark is 10%), and 3 are too large in size; the changes between them are 71% off (mark 50%), and 24 of 27 go the right way. This missed our marks.", "A search with twice the effort, from another seed, found a lower form, by over 0.02 J/m², in 0 of 40 bare films that keep their phase. The largest gain was 0.00 J/m², or 0% of their mean surface energy.", "The records give the forms so found, but a film with no such start may have missed as much.", "In PBEsol, Quantum ESPRESSO's energies for each area differ from VASP's by 1.1% on average, in 82 of our bare films.", "On average over the 306 of our bare Hf0.5Zr0.5O2 films that had both, one-shot HSE06 differs from self-consistent HSE06 by 0.2% in the energy for each area, +0.05 eV (+0.6%) in the ionisation energy and +0.13 eV (+2.4%) in the gap."], "doubts": ["Some of these results are doubtful; see the notes after them."], "thickness_at_the_crystal's_density_nm": 0.91, "r²SCAN+rVV10_phase": "Of the 42 bonds that its middle has as cut, it has broken 0, and it has made 0 new. As vectors they lie 0.14 Å from the crystal's. The coordination there is 5.8. So it keeps its phase. It is only metastable, as another film that was found lies 1.00 eV a cell (83 meV per cation) lower in r²SCAN+rVV10, at the same lattice. Of the 42 bonds that that one's middle has as cut, it has broken 0, and it has made 6 new. As vectors they lie 0.41 Å from the crystal's. The coordination there is 6.6. So it has left its phase, as it was cut. Of the compound's crystals that we calculated, each turned and strained to fit, the nearest to its middle is monoclinic (P2₁/c), with the atoms a root-mean-square 0.18 Å off, and the next is non-polar orthorhombic (Pbcn), at 0.36 Å. That is no close fit.", "energies": {"about": "The film's energy over that of its crystal, for the area of its two faces, so it's their mean.", "surface_energy_J_per_m2": {"r²SCAN+rVV10": 1.596, "r²SCAN": 1.389, "PBEsol": 1.286, "LDA": 1.487, "one-shot HSE06": 1.278, "HSE06": 1.275, "spread_as_percent_of_the_main_value": 20}, "the_compound's_usual_phase": "monoclinic (P2₁/c)", "the_film's_energy_over_that_phase's_crystal_meV_per_cation": {"r²SCAN+rVV10": 934.6, "r²SCAN": 806.0, "PBEsol": 792.9, "LDA": 942.5, "one-shot HSE06": 725.1, "HSE06": 725.6}, "its_own_crystal's_part_of_that_meV_per_cation": {"r²SCAN+rVV10": 131.9, "r²SCAN": 107.4, "PBEsol": 146.2, "LDA": 194.4, "one-shot HSE06": 82.2, "HSE06": 84.1}}, "r²SCAN+rVV10_stress": {"about": "The film's stress beyond its crystal's, as the mean of its two faces. It's positive where a face would shrink, and x is along the cell's first axis.", "surface_stress_N_per_m": {"xx": 1.73, "yy": 1.55, "xy": -0.59}}, "levels_eV": {"the_top's_vacuum_over_the_bottom's": {"r²SCAN+rVV10": 0.09, "r²SCAN": 0.09, "PBEsol": 0.08, "LDA": 0.08, "HSE06": 0.1}, "about_the_edges": "Against the vacuum beside each face. The film's own edges are its last filled and first empty levels, wherever in the film they lie. The crystal's edges are those of the bulk, placed by the mean potential at the middle layers' cations, so they leave out surface states and confinement.", "the_film's_own_edges": {"r²SCAN+rVV10": {"top": {"ionisation_energy": 7.05, "electron_affinity": 2.72}, "bottom": {"ionisation_energy": 6.96, "electron_affinity": 2.63}, "gap": 4.32}, "one-shot HSE06": {"top": {"ionisation_energy": 7.8, "electron_affinity": 2.27}, "bottom": {"ionisation_energy": 7.71, "electron_affinity": 2.18}, "gap": 5.53}, "HSE06": {"top": {"ionisation_energy": 7.76, "electron_affinity": 2.38}, "bottom": {"ionisation_energy": 7.66, "electron_affinity": 2.27}, "gap": 5.38}}, "the_crystal's_edges": {"r²SCAN+rVV10": {"top": {"ionisation_energy": 7.77, "electron_affinity": 2.59}, "bottom": {"ionisation_energy": 7.67, "electron_affinity": 2.49}, "gap": 5.18}, "one-shot HSE06": {"top": {"ionisation_energy": 8.52, "electron_affinity": 2.13}, "bottom": {"ionisation_energy": 8.42, "electron_affinity": 2.04}, "gap": 6.39}, "HSE06": {"top": {"ionisation_energy": 8.52, "electron_affinity": 2.23}, "bottom": {"ionisation_energy": 8.41, "electron_affinity": 2.13}, "gap": 6.28}}}, "r²SCAN+rVV10_structure": {"about": "Coordinations are Hoppe's effective ones, with their weighted bond lengths. An anion's charge is Bader's, with its hydrogens'. A face's anions are those down to 1.2 Å under its outer layer of cations.", "space_group_within_0.05_A": "P1", "its_cut_leaves_two_like_faces": true, "the_crystal": {"coordination": 5.8, "bond_A": 2.089, "bader_charge_e": 2.68, "anions": ["8 O on 3 cations at 2.10 Å, -1.34 e"]}, "layers_of_cations_from_the_top": {"coordination": [4.9, 5.8, 4.8], "bond_A": [2.05, 2.086, 2.055], "bader_charge_e": [2.62, 2.68, 2.62]}, "spacings_between_them_A": [3.026, 3.03], "their_changes_from_the_crystal's_percent": [-0.3, -0.2], "each_face's_anions_and_any_foreign_ones_inside": {"top": ["3 O on 2 cations at 1.98 Å, -1.26 e", "4 O on 3 cations at 2.13 Å, -1.36 e"], "bottom": ["3 O on 2 cations at 1.98 Å, -1.27 e", "4 O on 3 cations at 2.13 Å, -1.35 e"]}, "cell_A": [[7.185, 0.0, 0.0], [-3.409, 6.73, 0.0], [0.0, 0.0, 22.3]], "fractional_positions": {"O": "0.7681 0.6410 0.6864; 0.3898 0.6692 0.6742; 0.2221 0.9780 0.6709; 0.8024 0.0434 0.6495; 0.6151 0.2673 0.6360; 0.1925 0.3214 0.6038; 0.0331 0.6329 0.5956; 0.6545 0.6733 0.5750; 0.4326 0.9242 0.5534; 0.0465 0.9506 0.5429; 0.8722 0.2647 0.5336; 0.4679 0.3222 0.5056; 0.2781 0.5536 0.4918; 0.8638 0.6117 0.4621; 0.6868 0.9196 0.4556; 0.3006 0.9531 0.4453; 0.0833 0.2025 0.4227; 0.6978 0.2386 0.4038; 0.5442 0.5553 0.3928; 0.1279 0.6120 0.3652; 0.9387 0.8318 0.3459; 0.5086 0.9020 0.3263; 0.3411 0.2062 0.3251; 0.9631 0.2455 0.3136", "Zr": "0.4623 0.9391 0.6437; 0.5034 0.4884 0.6418; 0.1520 0.2282 0.5123; 0.1395 0.7323 0.5114; 0.8159 0.5246 0.3750; 0.7875 0.0126 0.3628", "Hf": "0.9436 0.8601 0.6334; 0.9188 0.3405 0.6196; 0.5940 0.1312 0.4869; 0.5913 0.6408 0.4851; 0.2344 0.3883 0.3582; 0.2670 0.9357 0.3561"}}, "notes_on_the_results": {"doubts": ["Any faces with which it leaves its phase are passed over, so its faces needn't be those that it has at other thicknesses.", "No barrier towards the lower film was calculated, so this one may only rest on a shoulder on the way there."]}, "run_times": ["a crystal's r²SCAN+rVV10 relaxation in VASP, with steps from PET-MAD, 5 runs (12 to 24 atoms): 246 to 776 s each on 16 vCPUs (AMD EPYC, Intel Xeon).", "a search of the faces with the learned potential PET-MAD, 2 runs (36 atoms): 358 to 841 s each on 16 vCPUs (AMD EPYC).", "a film's r²SCAN+rVV10 relaxation in VASP, with steps from PET-MAD, 4 runs (36 atoms): 425 to 2,264 s each on 16 vCPUs (AMD EPYC, Intel Xeon).", "relaxations with the learned potential PET-MAD, 2 runs (36 atoms): 47 to 54 s each on 8 vCPUs (Intel Xeon).", "a film's single points in VASP, in r²SCAN+rVV10, r²SCAN, PBEsol and the LDA, with Bader's charges by critic2 (36 atoms): 1,070 s on 16 vCPUs (Intel Xeon).", "a film's one-shot HSE06 single point in VASP, after one in r²SCAN+rVV10 (36 atoms): 578 s on 16 vCPUs (Intel Xeon).", "a film's HSE06 single point in VASP, after one in r²SCAN+rVV10 (36 atoms): 3,020 s on 32 vCPUs (AMD EPYC).", "a crystal's single points in VASP, in r²SCAN+rVV10, r²SCAN, PBEsol and the LDA, with Bader's charges by critic2 (12 atoms): 237 s on 8 vCPUs (AMD EPYC).", "a crystal's one-shot HSE06 single point in VASP, after one in r²SCAN+rVV10, 3 runs (12 atoms): 189 to 350 s each on 8 vCPUs (AMD EPYC).", "a crystal's HSE06 single point in VASP, after one in r²SCAN+rVV10, 3 runs (12 atoms): 631 to 1,783 s each on 32 vCPUs (AMD EPYC, Intel Xeon).", "a crystal's single points in VASP, in r²SCAN+rVV10, r²SCAN, PBEsol and the LDA, with Bader's charges by critic2, 2 runs (12 atoms): 199 to 322 s each on 16 vCPUs (AMD EPYC, Intel Xeon)."]}